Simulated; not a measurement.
{"title": "Selective deposition: binding and first reactions of WF₆ [tungsten hexafluoride] on bare Co(0001)", "notation": "A star marks what is bound to the surface.", "series": [{"series": "Selective deposition: WF₆ [tungsten hexafluoride] on each surface", "what_changes": "the surface"}, {"series": "Selective deposition: each precursor on bare Co(0001)", "what_changes": "the precursor"}], "method": {"slab": "The slab was cut from the bulk crystal, with 4 atomic layers. The lowest 2 are held at the bulk's places. For this record DFT relaxed all but the 32 held atoms of the slab's 64 (Co₆₄), in a periodic cell of 9.85 by 9.85 Å at 120° (0.84 nm²) that is 25 Å high.", "dft": "Plane-wave PAW DFT in our DFT code, with a cutoff of 570 eV (around which the plane waves fade out), a 3×3 mesh of k-points shifted from Γ by 0.5 and 0.5 of a step, Gaussian smearing of 0.2 eV and a dipole correction. Each gas is one molecule in a box, at the same cutoff. Structures were converged on r²SCAN+rVV10's own forces, to 0.03 eV/Å unless a doubt says otherwise, by our optimiser, in which a learned potential only chooses the next point. Each energy is then a single point with a search for lower electronic states, magnetic ones included. That search keeps the slab's magnetic order.", "search_for_poses": "Poses of the whole molecule were proposed by the learned potential PET-MAD-S 1.6.0, the learned potential PET-OMat-S 1.0.0 and another learned potential, from 320 starts and by brief heating. DFT relaxed 6 of the lowest. The bound state is the lowest that stayed whole, of those and of the reactions' own starts, and a lower one may exist.", "search_for_reactions": "The sorts of reaction were chosen by rule, from the molecule's groups and the face's sites. Each was searched with the potential PET-MAD (PET-MAD-S 1.6, learned from r²SCAN without spin), with D3(BJ) added, from many docked starts at a few sites of each kind and from the lowest poses, by climbing from half-made bonds and by driving them. DFT followed the likeliest paths of the likeliest sorts, going by their tops and by how firmly their products are held. A product is its own path's, and a lower one may lie at another site. A saddle has a negative curvature in DFT, and was followed down on both sides. No barrier was searched for between the gas, the bound state and a path's own start. A lower path, or another reaction altogether, may exist.", "warnings": "The optimiser's points go through the program's interface for dynamics, which can warn of a trajectory's energy whenever the search jumps to an unrelated structure. A real change of electronic state at a given structure shows against its single point, and is then listed as a doubt.", "states": "All of these are r²SCAN+rVV10's, unless a key names another method. An atom's number is its place in the cell, and a bonded neighbour is any atom within about 1.3 times the sum of the covalent radii, which at a saddle can be a mere contact. Energies count from the surface before the step, with any arriving gas far away. An imaginary wavenumber is from DFT's curvature along a direction that the optimiser's model gave, so its size is a lower limit. Atoms' moments are Hirshfeld's. Where a molecule has no bound empty level, its LUMO is a state of its box. A d band's centre is taken from 10 eV below the Fermi level to 5 eV above. The dipole is the whole cell's, and is positive where its positive end is on top. Lists of vibrations hold the other atoms still, and so can give a smaller imaginary one. Positions are those of the molecule and the atoms that hold it, with the vacuum along +z."}, "known_errors": ["This method's transition states missed our check against measurements: r²SCAN+rVV10 put 18 of 19, mostly of small molecules on silicon and metals, lower against the gas than experiments do, and was off by 0.38 eV on average (76% of their mean size, or 3.7 decades in a rate at 250 °C), and rev-vdW-DF2 by 0.30 eV (59%). A second check judged r²SCAN+rVV10's mean errors by pass marks that we fixed beforehand. Its measurements are mostly of small molecules, and its desorptions mostly of weakly bound ones, near 200 K. The 55 free-energy barriers to desorption from metals were 22% off, mostly too high, which passes, but is no better than guessing one value for all (rev-vdW-DF2 was 30% off, mostly too low, and misses). Without Au and Ag r²SCAN+rVV10's error is 32%, which would miss. The 31 on bare oxides and graphite were 18% off, which passes (rev-vdW-DF2 was 29% off, and misses). The 20 prefactors of desorption were 1.5 decades off, mostly too high, which only just passes, but is no better than guessing one value for all. The 16 free-energy barriers to a first reaction on metals were 26% off, mostly too low, which misses (rev-vdW-DF2 was 26% off, mostly too low, and misses). The 14 free-energy barriers to a layer's decomposition on metals were 51% off, mostly too high, which misses, and is no better than guessing one value for all (rev-vdW-DF2 was 50% off, and misses). The worst was four times too high, in a perfect layer that left its fragments no free site, and 3 more layers gave no value. The 10 chances that a precursor reacts at a collision were 4.2 decades off, too high in 8, which misses, and is no better than guessing one value for all (rev-vdW-DF2 was 4.0 decades off, too high in 8, and misses). About half of those references are our estimates from the dose that saturates a face, whereas the calculation is for its best site. The 12 chances that H₂ or CH₄ reacts at a collision with a metal were 1.6 decades off, too high in 12, which passes (rev-vdW-DF2 was 1.0 decades off, too high in 10, and passes). The 43 full layers' densities were 27% off, which misses. On metals the outcome was right for 42 of 43 molecules that react on heating, and 18 of 27 that leave whole, which misses. Another 5 of its slowest cases hadn't ended. No rate was checked for a precursor of Mo, Ru or Hf, on a native oxide, or for any precursor on a layer.", "In r²SCAN+rVV10, 39 bound states moved by 0.02 eV on average (1% of the binding), and by 0.2 eV at most. The tops of 34 fastest reactions moved by 0.11 eV (11% of the barrier): four were lower by 0.1 to 0.5 eV, and three were higher, the worst by 0.8 and 1.2 eV. Once a slower reaction's top fell by 0.5 eV, which made it the fastest. Both searches share their potentials and their rules for sites, so they can miss the same path.", "Four cases with cobalt's spin, three of them on its oxide, were repeated in VASP as r²SCAN+rVV10 single points. Of their 14 energies, 12 agree within 0.03 eV (by 1% of their mean size, on average). The other two are 0.4 and 1.1 eV higher in VASP (32% and 24%), which kept another spin in the first, and probably another electronic state in the second. Two repeats on the metal didn't finish.", "Outside the rates, energies are electronic ones, extrapolated to no smearing, with no zero-point, thermal or entropy terms and no spin–orbit coupling. They hold for this slab and coverage, and the slab's size wasn't varied for this case.", "The face is one ideal slab, without steps, defects or impurities other than any that its description names, and it carries one such molecule in each cell.", "These are calculated steps on ideal slabs, and no forecast of whether or where a film grows, even where the methods agree. A rule that we built on such steps called 22 of 50 published cases of selective deposition rightly (44%), where always saying “no selectivity” gets 25."], "binding": {"value": {"quantity": "adsorption energy, which is negative where it binds. With its sign turned it's the barrier to desorption, if none lies in the way of adsorption", "eV": {"r²SCAN+rVV10": -0.83, "optB88-vdW": -0.32, "rev-vdW-DF2": -0.18, "RPBE": 1.49}}, "relaxed_poses_above_the_lowest_in_r²SCAN+rVV10_eV": "0.00, 0.06, 0.10, 0.10, 0.10, 0.21. These are the relaxations' own energies, before any search for a lower magnetic state.", "held_by": "3 bonds between its W and the face's Co and 6 bonds between its F and the face's Co", "shortest_distances_Å": {"its W to the face's Co": 2.33, "its F to the face's Co": 2.09}, "its_most_stretched_bond": "W–F, by 20%", "states": {"the surface alone": {"bonded_neighbours_Å": {"Co54": "9 Co at 2.39 to 2.46", "Co55": "9 Co at 2.39 to 2.46"}, "bader_charges_e": {"Co54": -0.02, "Co55": -0.02}, "moments_muB": {"cell": 114.56, "Co54": 1.8, "Co55": 1.8}, "work_function_eV": 5.11, "d_band_centres_from_the_fermi_level_eV": {"Co54": -1.72, "Co55": -1.72}, "cell's_moment_by_method_muB": {"r²SCAN+rVV10": 114.6, "rev-vdW-DF2": 106.6, "optB88-vdW": 106.2, "RPBE": 107.5}, "dipole_e_Å": 0.02}, "the free molecule": {"bonded_neighbours_Å": {"W65": "F69 1.84, F66 1.84, F68 1.84, F67 1.84, F71 1.84, F70 1.84", "F70": "W65 1.84"}, "bader_charges_e": {"W65": 3.51, "F70": -0.58}, "homo_lumo_gap_eV": {"r²SCAN+rVV10": 5.94}}, "the bound molecule": {"bonded_neighbours_Å": {"Co54": "9 Co at 2.28 to 2.52, W65 2.33", "Co55": "F70 2.09, 9 Co at 2.45 to 2.50", "W65": "F68 1.87, F67 1.95, F69 1.95, F71 1.99, F70 1.99, F66 2.20, Co54 2.33, Co49 2.87, Co50 2.87", "F70": "W65 1.99, Co55 2.09"}, "bader_charges_e": {"Co54": -0.23, "Co55": 0.21, "W65": 2.66, "F70": -0.68, "sum over the atoms from the gas": -1.3}, "moments_muB": {"cell": 114.53, "Co54": 1.4, "Co55": 1.86, "W65": -0.53, "F70": 0.0}, "work_function_eV": 5.93, "dipole_e_Å": -0.36}}, "vibrations": {"method": "r²SCAN+rVV10, harmonic, with imaginary wavenumbers written as negative", "moving_atoms": "F6W", "zero_point_energy_less_the_reactants_eV": -0.01, "wavenumbers_per_cm": [650, 554, 507, 468, 442, 406, 359, 347, 324, 306, 284, 258, 216, 200, 187, 136, 118, 107, 99, 56, 50]}, "positions_Å": "Co49 1.20 0.68 12.07; Co50 -0.05 2.84 12.07; Co53 3.70 0.73 12.11; Co54 2.45 2.84 11.80; Co55 1.24 4.98 12.12; Co58 4.95 2.87 12.07; Co59 3.72 5.00 12.07; W65 1.99 2.57 14.07; F66 3.88 3.66 13.74; F67 0.06 2.80 14.19; F68 2.54 2.90 15.83; F69 1.21 0.79 14.19; F70 1.63 4.53 14.12; F71 3.50 1.29 14.12"}, "reactions": [{"sort": "scission of its W–F bond", "equation": "WF₆ → WF₅* + F*", "reacting_bonds": {"where_the_path's_search_began": "with only the ligand brought to a Co atom bonded to nine Co", "bonds_to_break": ["W65–F67"], "pairs_that_the_search_drew_together": ["F67–Co50"]}, "outcome": "One saddle was found on the path. The product has a lower form, which a learned potential found and DFT relaxed, and the way to it wasn't calculated. The reaction energy is that form's.", "doubts": ["Some of these results are doubtful; see the notes after them."], "values": [{"quantity": "barrier, from the bound molecule to the highest saddle", "eV": {"r²SCAN+rVV10": 0.09, "optB88-vdW": 0.03, "rev-vdW-DF2": 0.03, "RPBE": -0.02}, "agreement": "The slab's 3 methods with dispersion span 0.06 eV, about a value near zero."}, {"quantity": "energy of the highest saddle, from the reactants apart", "eV": {"r²SCAN+rVV10": -0.73, "optB88-vdW": -0.28, "rev-vdW-DF2": -0.14, "RPBE": 1.47}}, {"quantity": "reaction energy with all the products on the surface, from the reactants apart", "eV": {"r²SCAN+rVV10": -1.29, "optB88-vdW": -0.62, "rev-vdW-DF2": -0.49, "RPBE": 1.12}}], "notes": ["In the potential, 2 of the 37 paths that were found reached the product with no saddle."], "states": [{"state": "the path's start", "is": "a minimum", "energy_eV": -0.83, "lengths_Å": {"W65–F67": 2.22, "F67–Co50": 2.12}, "bonded_neighbours_Å": {"Co50": "F67 2.12, 9 Co at 2.41 to 2.52", "W65": "F68 1.87, F71 1.94, F66 1.94, F69 1.99, F70 1.99, F67 2.22, Co54 2.34, Co53 2.86, Co58 2.86", "F67": "Co50 2.12, Co55 2.12, W65 2.22"}, "bader_charges_e": {"Co50": 0.2, "W65": 2.65, "F67": -0.71, "sum over the atoms from the gas": -1.31}, "moments_muB": {"cell": 114.6, "Co50": 1.88, "W65": -0.52, "F67": 0.05}, "work_function_eV": 5.91, "dipole_e_Å": -0.34, "other_bonds_since_the_reactants": "Co49–F69, Co53–W65, Co53–F71, Co54–W65, Co55–F67, Co58–W65, Co58–F66 and Co59–F70 formed"}, {"state": "the saddle", "is": "a saddle", "energy_eV": -0.73, "lengths_Å": {"W65–F67": 2.77, "F67–Co50": 1.99}, "imaginary_wavenumber_per_cm": 102, "bonded_neighbours_Å": {"Co50": "F67 1.99, 9 Co at 2.42 to 2.54", "W65": "F68 1.86, F66 1.93, F71 1.93, F69 1.97, F70 1.97, Co54 2.34, Co53 2.86, Co58 2.86", "F67": "Co55 1.99, Co50 1.99"}, "bader_charges_e": {"Co50": 0.25, "W65": 2.56, "F67": -0.71, "sum over the atoms from the gas": -1.41}, "moments_muB": {"cell": 114.75, "Co50": 1.9, "W65": -0.46, "F67": 0.07}, "work_function_eV": 5.76, "dipole_e_Å": -0.28, "other_bonds_since_the_reactants": "Co49–F69, Co53–W65, Co53–F71, Co54–W65, Co55–F67, Co58–W65, Co58–F66 and Co59–F70 formed"}, {"state": "the path's end", "is": "a minimum", "energy_eV": -0.96, "lengths_Å": {"W65–F67": 3.6, "F67–Co50": 2.05}, "bonded_neighbours_Å": {"Co50": "F67 2.05, 9 Co at 2.43 to 2.49", "W65": "F68 1.85, F66 1.94, F71 1.94, F69 2.00, F70 2.00, Co54 2.28, Co53 2.88, Co58 2.88", "F67": "Co51 2.01, Co55 2.05, Co50 2.05"}, "bader_charges_e": {"Co50": 0.24, "W65": 2.44, "F67": -0.7, "sum over the atoms from the gas": -1.56}, "moments_muB": {"cell": 115.03, "Co50": 1.92, "W65": -0.38, "F67": 0.11}, "work_function_eV": 5.6, "dipole_e_Å": -0.2, "other_bonds_since_the_reactants": "Co49–F69, Co51–F67, Co53–W65, Co53–F71, Co54–W65, Co55–F67, Co58–W65, Co58–F66 and 1 more formed"}, {"state": "the settled product", "bonded_neighbours_Å": {"Co50": "9 Co at 2.35 to 2.49", "W65": "F68 1.85, F66 1.94, F71 1.94, F69 2.00, F70 2.01, Co54 2.25, Co53 2.89, Co58 2.90", "F67": "Co56 2.02, Co55 2.03, Co51 2.04"}, "bader_charges_e": {"Co50": 0.05, "W65": 2.42, "F67": -0.71}, "moments_muB": {"cell": 114.99, "Co50": 1.86, "W65": -0.36, "F67": 0.11}, "work_function_eV": 5.6, "dipole_e_Å": -0.21}], "vibrations_at_its_top": {"method": "r²SCAN+rVV10, harmonic, with imaginary wavenumbers written as negative", "moving_atoms": "F6W", "zero_point_energy_less_the_reactants_eV": -0.03, "wavenumbers_per_cm": [661, 572, 523, 467, 462, 388, 377, 344, 312, 305, 256, 239, 183, 180, 124, 119, 116, 102, 60, 44, -95]}, "positions_Å": {"the saddle": "Co49 1.22 0.73 12.11; Co50 -0.04 2.87 12.07; Co53 3.73 0.67 12.05; Co55 1.19 5.00 12.08; Co58 4.98 2.84 12.05; Co59 3.67 4.98 12.11; W65 3.04 2.51 14.13; F66 4.95 2.76 14.20; F67 0.67 3.88 13.64; F68 2.26 2.96 15.76; F69 1.46 1.33 14.13; F70 3.27 4.47 14.13; F71 3.78 0.73 14.21", "the settled product": "Co49 1.21 0.72 12.12; Co50 -0.01 2.83 11.95; Co51 -1.29 4.96 12.04; Co53 3.72 0.69 12.04; Co55 1.26 4.95 12.04; Co56 0.01 7.15 12.03; Co58 4.97 2.84 12.05; Co59 3.68 5.00 12.11; W65 2.94 2.56 14.11; F66 4.86 2.81 14.19; F67 0.00 5.70 13.44; F68 1.81 3.21 15.42; F69 1.41 1.27 14.13; F70 3.27 4.54 14.11; F71 3.72 0.78 14.18"}, "notes_on_the_results": {"doubts": ["At the path's start W65–F67 parted already. No saddle was located for that, and one may lie higher."]}}], "rates": {"about": "Rates are by transition-state theory, from each named method's energies on r²SCAN+rVV10's structures, with a value for each temperature. The spread is the range of the methods' logarithms. rev-vdW-DF2 and optB88-vdW are close kin, so their agreement shows little. Gases are ideal, with their translation, rigid rotation, symmetry number and spin. Calculated vibrations are r²SCAN+rVV10's harmonic ones, of the whole molecule and of the surface's light atoms that it engages. A small imaginary one counts as real, and any under 50 cm⁻¹ is raised to that. Every site is taken to cover 0.2 nm², to match the calculated one, to ignore its neighbours and to trap each molecule that strikes it while it's empty. Desorption follows from that by detailed balance. “At once” marks a constant over kT/h, about 10¹³ s⁻¹, where this theory fails and no spread is given. A reaction's rate is how fast an unreacted site is converted for good, if that were its only reaction. A product can fall back until its by-product leaves, or until a further step uses it up, which is assumed to take a second. Only the time that a site spends unreacted is counted, so a rate can exceed that step's. The rate includes the wait for a molecule, so it can't exceed the collisions, and methods that all reach that limit may still differ on the barrier. Tunnelling, other conformers and a weakly bound molecule's free gliding are left out, so the spread isn't the whole error. These are single steps on an ideal face, and not rates of growth.", "celsius": [150, 250, 350, 450], "gas_pressure_Pa": 10, "log10_collisions_with_a_site_per_second": [4.2, 4.1, 4.1, 4.1], "the_whole_molecule": {"vibrations": "calculated", "entropy_of_adsorption_J_per_mol_K_at_250_C_and_1_bar": -172, "desorption": {"log10_prefactor_per_second_at_250_C": 16.9, "arrhenius_activation_energy_eV_at_250_C": {"r²SCAN+rVV10": 0.75}, "log10_rate_constant_per_second": {"r²SCAN+rVV10": [8.0, 9.7, 10.9, 11.6], "rev-vdW-DF2": ["at once", "at once", "at once", "at once"], "optB88-vdW": ["at once", "at once", "at once", "at once"]}}, "log10_share_of_sites_taken_if_it_did_not_react": {"r²SCAN+rVV10": [-3.8, -5.6, -6.8, -7.6], "rev-vdW-DF2": [-11.6, -11.9, -12.0, -12.1], "optB88-vdW": [-9.9, -10.5, -10.9, -11.2], "spread": [7.8, 6.3, 5.2, 4.5]}}, "reactions": [{"equation": "WF₆ → WF₅* + F*", "note": "By r²SCAN+rVV10 at 150 °C its product mostly falls back, so its rate rests on the assumed further step, and would be higher if that is quicker, as when its parts move apart on the metal or one of them desorbs.", "vibrations": "calculated", "over_its_transition_state_from_the_bound_molecule": {"log10_prefactor_per_second_at_250_C": 12.9, "arrhenius_activation_energy_eV_at_250_C": {"r²SCAN+rVV10": 0.09, "rev-vdW-DF2": 0.03, "optB88-vdW": 0.03}, "log10_rate_constant_per_second": {"r²SCAN+rVV10": [11.8, 12.0, 12.1, 12.2], "rev-vdW-DF2": [12.5, 12.5, 12.6, 12.6], "optB88-vdW": [12.5, 12.5, 12.6, 12.6], "spread": [0.7, 0.5, 0.5, 0.4]}}, "log10_reverse_rate_constant_per_second": {"r²SCAN+rVV10": [6.1, 7.4, 8.3, 8.9], "rev-vdW-DF2": [8.6, 9.4, 9.9, 10.3], "optB88-vdW": [8.7, 9.5, 10.0, 10.4], "spread": [2.6, 2.1, 1.7, 1.5]}, "log10_rate_of_first_reaching_its_product_per_site_per_second": {"r²SCAN+rVV10": [4.2, 4.1, 4.1, 4.0], "rev-vdW-DF2": [0.9, 0.7, 0.6, 0.5], "optB88-vdW": [2.5, 2.0, 1.7, 1.5], "spread": [3.3, 3.4, 3.5, 3.5]}, "log10_rate_per_site_per_second": {"r²SCAN+rVV10": [1.8, -1.0, -2.9, -4.3], "rev-vdW-DF2": [-7.7, -8.7, -9.4, -9.8], "optB88-vdW": [-6.2, -7.5, -8.3, -8.9], "spread": [9.5, 7.7, 6.5, 5.5]}}]}, "run_times": ["placing of the adsorbate's starts, by geometry alone: 4 s on 4 vCPUs (Intel Xeon).", "relaxations with a learned potential, and not DFT, 2 runs (71 atoms): 3 to 24 s each on one shared H100.", "anneals by molecular dynamics, and relaxations with a learned potential, and not DFT, 2 runs (71 atoms): 51 to 62 s each on one shared H100.", "search for poses with the learned potential PET-MAD-S 1.6.0 and D3 (71 atoms): 675 s on 16 vCPUs (AMD EPYC).", "search for poses with the learned potential PET-OMat-S 1.0.0 and D3 (71 atoms): 618 s on 16 vCPUs (AMD EPYC).", "r²SCAN+rVV10 relaxation in our DFT code, with the learned potential PET-OMat choosing the steps (64 atoms): 748 s on 16 vCPUs (Intel Xeon).", "r²SCAN+rVV10 single point in our DFT code, with a search for lower electronic states, 6 runs (64 to 71 atoms): 399 to 2,026 s each on 16 vCPUs (AMD EPYC, Intel Xeon).", "r²SCAN+rVV10 relaxation of a molecule in our DFT code, with the learned potential PET-MAD choosing the steps (7 atoms): 23 s on 8 vCPUs (AMD EPYC).", "r²SCAN+rVV10 single point of a molecule in our DFT code, with a search for lower electronic states (7 atoms): 30 s on 8 vCPUs (AMD EPYC).", "r²SCAN+rVV10 relaxation in our DFT code, with the learned potential PET-MAD choosing the steps, 7 runs (71 atoms): 632 to 2,897 s each on 16 vCPUs (AMD EPYC, Intel Xeon).", "search for the step's paths with the learned potential PET-MAD and D3(BJ) (71 atoms): 1,979 s on 32 vCPUs (AMD EPYC).", "r²SCAN+rVV10 search for saddles and their ends in our DFT code, with the learned potential PET-MAD choosing the steps (71 atoms): 3,849 s on 32 vCPUs (AMD EPYC).", "rev-vdW-DF2 single point in our DFT code, with a search for lower electronic states, 3 runs (64 to 71 atoms): 172 to 599 s each on 16 vCPUs (AMD EPYC).", "optB88-vdW single point in our DFT code, with a search for lower electronic states, 3 runs (64 to 71 atoms): 202 to 413 s each on 16 vCPUs (AMD EPYC, Intel Xeon).", "RPBE single point in our DFT code, with a search for lower electronic states, 3 runs (64 to 71 atoms): 142 to 300 s each on 16 vCPUs (AMD EPYC, Intel Xeon).", "rev-vdW-DF2 single point of a molecule in our DFT code, with a search for lower electronic states (7 atoms): 32 s on 8 vCPUs (Intel Xeon).", "optB88-vdW single point of a molecule in our DFT code, with a search for lower electronic states (7 atoms): 31 s on 8 vCPUs (Intel Xeon).", "RPBE single point of a molecule in our DFT code, with a search for lower electronic states (7 atoms): 26 s on 8 vCPUs (Intel Xeon).", "rev-vdW-DF2 single points on 3 structures in our DFT code, with a search for lower electronic states (71 atoms): 1,292 s on 16 vCPUs (Intel Xeon).", "optB88-vdW single points on 3 structures in our DFT code, with a search for lower electronic states (71 atoms): 675 s on 16 vCPUs (AMD EPYC).", "RPBE single points on 3 structures in our DFT code, with a search for lower electronic states (71 atoms): 648 s on 16 vCPUs (AMD EPYC).", "r²SCAN+rVV10 force constants by finite differences in our DFT code, 6 runs (71 atoms): 2,238 to 3,383 s each on 16 vCPUs (AMD EPYC, Intel Xeon).", "r²SCAN+rVV10 force constants by finite differences in our DFT code (7 atoms): 205 s on 8 vCPUs (AMD EPYC)."]}